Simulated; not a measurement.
{"formula": "NaIn(BF4)2", "space_group": "P-3", "property": "electric field gradients and quadrupole couplings", "method": {"name": "r²SCAN", "program": "dft", "known_error": "In our tests on 74 crystals, 83 quadrupole couplings of various elements lay typically 10% from the measured ones, and within 25% four times in five, though small ones can be far off."}, "notes": ["The gradients are for atoms at rest. Vzz is the tensor's principal value of largest size. A coupling is the size of eQVzz/h, for the isotope's tabulated quadrupole moment Q (Stone, IAEA, INDC(NDS)-0833, 2021). A site's number counts its element's sites in the structure's order.", "Spin–orbit coupling is left out, which can move the gradients at and beside In. In our tests it moved some heavy elements' by next to nothing, and Bi's in Bi₂Se₃ by over half.", "The remaining notes are on the crystal's structure and ground state.", "The gap of a halide in r²SCAN is typically 25 to 35% too narrow, by our tests."], "values": {"sites": {"Na": {"Vzz_1e21_V_per_m2": -0.34, "asymmetry": 0.0, "isotope": "23Na", "quadrupole_coupling_size_MHz": 0.844, "highest_NQR_line_MHz": 0.422}, "In": {"Vzz_1e21_V_per_m2": 0.27, "asymmetry": 0.0, "Vzz_axis": "along c", "isotope": "115In", "quadrupole_coupling_size_MHz": 5.06, "highest_NQR_line_MHz": 0.843}, "B": {"Vzz_1e21_V_per_m2": 0.051, "asymmetry": 0.0, "isotope": "11B", "quadrupole_coupling_size_MHz": 0.05, "highest_NQR_line_MHz": 0.025}, "F1": {"Vzz_1e21_V_per_m2": 13.6, "asymmetry": 0.0}, "F2": {"Vzz_1e21_V_per_m2": 14.5, "asymmetry": 0.07}}}, "structure": {"cell": {"a": 5.09, "c": 7.946}, "sites": [["Na", "1a", 0, 0, 0], ["In", "1b", 0, 0, 0.5], ["B", "2d", "1/3", "2/3", 0.2403], ["F", "2d", "1/3", "2/3", 0.4178], ["F", "6g", 0.1064, 0.3829, 0.1833]], "relaxed_in": "r²SCAN", "starting_structure": "a calculated one from the Alexandria database"}, "ground_state": {"method": "r²SCAN", "program": "dft", "energy_above_hull_meV_per_atom": 8, "magnetic_order": "none"}, "notes_on_the_results": {"notes": ["By Löwdin's projections, In's p orbital along the axis of Vzz holds 0.13 electrons, and the two across it 0.13 each on average. These counts move charge from anions to cations, so they compare only between sites with like neighbours, and to about 0.03 electron. In our tests an imbalance of under 0.2 electron followed the gradient poorly."]}, "run_times": {"this_property": ["r²SCAN single point with electric field gradients (12 atoms, 288 k-points): 13 s on 4 vCPUs (Intel Xeon).", "r²SCAN single point (12 atoms, 288 k-points): 21 s on 4 vCPUs (Intel Xeon).", "Together these used 2.3 vCPU-minutes."]}}